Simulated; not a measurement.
{"formula": "WTe2", "space_group": "P6_3/mmc", "property": "electronic permittivity and Born charges", "method": {"name": "HSE06 perturbation theory, with the ions held, on the structure from r²SCAN+rVV10", "program": "dft", "known_error": "In our tests of HSE06 on 19 crystals without moments, the electronic permittivity was typically 2% from the measured one, and at worst 35% too low."}, "notes": ["The indices and the reflectance, at normal incidence, hold well below the gap and above the vibrations, and the polarisability is by Clausius and Mossotti's relation. A single permittivity is a mean over directions, and the single index and the reflectance follow from the mean electronic permittivity. The principal indices are listed lowest first, and the birefringence is their spread.", "Tensors have x along a and y in the plane of a and b, and a Born tensor is that of the atom at its site's listed position, with a row for each direction of the field.", "The structure's stability wasn't tested in HSE06.", "The values leave out spin–orbit coupling.", "The remaining notes are on the crystal's structure and ground state.", "A real form can lie above another if it is made at high pressure or temperature. DFT can also misrank two forms, as r²SCAN puts rutile above anatase, and hcp Co above bcc.", "Without spin–orbit coupling, a narrow gap in r²SCAN+rVV10 of a compound of Sb, Te, Hg or Tl can be too wide as well as too narrow.", "With spin–orbit coupling a gap in r²SCAN+rVV10 is usually too narrow, so it needn't be nearer the real one than the gap without."], "caution": "Some of these results are doubtful; see the notes after them.", "values": {"electronic_permittivity": 13.8, "refractive_index": 3.71, "principal_refractive_indices": [2.794, 4.092, 4.092], "birefringence": 1.297, "reflectance_below_the_gap": 0.331, "electronic_polarisability_Å3_per_formula_unit": 14.9, "electronic_permittivity_tensor": [[16.7, 0, 0], [0, 16.7, 0], [0, 0, 7.81]], "born_charges_e": [{"site": "W", "mean": -2.18, "tensor": [[-2.66, 0, 0], [0, -2.66, 0], [0, 0, -1.21]]}, {"site": "Te", "mean": 1.09, "tensor": [[1.33, 0, 0], [0, 1.33, 0], [0, 0, 0.61]]}]}, "structure": {"cell": {"a": 3.539, "c": 14.211}, "sites": [["W", "2c", "1/3", "2/3", 0.25], ["Te", "4f", "1/3", "2/3", 0.6234]], "relaxed_in": "r²SCAN+rVV10", "starting_structure": "a calculated one from the Materials Project"}, "ground_state": {"method": "r²SCAN+rVV10", "program": "dft", "energy_above_hull_meV_per_atom": 30, "magnetic_order": "none"}, "notes_on_the_results": {"notes": ["Where the gap without exact exchange is narrow or closed, as it is here, HSE06's electronic permittivity can be far off.", "The remaining notes are on the crystal's structure and ground state.", "The crystal lies 30 meV per atom above another structure of this formula, one from the Materials Project in space group Pmn2_1."]}, "run_times": {"this_property": ["HSE06 single point (6 atoms, 72 k-points): 24 s on 16 vCPUs (Intel Xeon).", "HSE06 DFPT permittivity and Born charges with their ground state (6 atoms, 72 k-points, 784-point k-mesh for the field's response in a reduced basis, 16-point k-mesh for the exact exchange in that response): 17 min on 16 vCPUs (Intel Xeon).", "Together these used 4.7 vCPU-hours."]}}